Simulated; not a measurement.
{"formula": "NiC6N2H4Br2", "space_group": "Pmc2_1", "property": "lattice thermal conductivity", "of": {"temperature_K": 300}, "method": {"name": "the phonons' Boltzmann equation with three-phonon, four-phonon and isotope scattering but none by spins, and wave-like tunnelling between branches, on forces from r²SCAN+rVV10", "program": "The DFT code, phono3py 4.13 and FourPhonon 1.3, with our own scripts for the force constants", "known_error": "In our tests near 300 K, some in PBEsol, crystals that were too anharmonic for this method or had imaginary modes came out at 0.3 to 4 times the measured value."}, "notes": ["The forces are those of the ferromagnetic state that was calculated, at 0 K. Heat that the spins carry is left out, and so is their scattering of phonons. That scattering would lower the lattice's part, above all where the spins are disordered. In our test at 300 K, MnF₂, MnO and MnTe, and NiO and Fe₂O₃ with a U, came out at 0.7 to 1.4 times their measured conductivities, but Cr₂O₃ at 3.4 times.", "An element's sites are numbered in the order in which the structure lists them.", "Wavevectors q are in the reciprocal axes of the conventional cell.", "The remaining notes are on the crystal's structure and ground state.", "Without a U, the gap in r²SCAN+rVV10 of a compound with moments on an open d shell can be several times too narrow.", "r²SCAN+rVV10 can choose the wrong magnetic order, or give one to a crystal that really has none."], "caution": "Some of these results are doubtful; see the notes after them.", "structure": {"cell": {"a": 3.682, "b": 7.131, "c": 15.83}, "sites": [["Ni", "2a", 0, 0.101, 0], ["C", "2a", 0, 0.1426, 0.3364], ["C", "2a", 0, 0.1591, 0.1841], ["C", "2a", 0, 0.2517, 0.2617], ["C", "2a", 0, 0.4394, 0.1123], ["C", "2a", 0, 0.448, 0.2637], ["C", "2a", 0, 0.459, 0.6872], ["N", "2a", 0, 0.0492, 0.3958], ["N", "2a", 0, 0.2512, 0.1108], ["H", "2a", 0, 0.0078, 0.1807], ["H", "2a", 0, 0.3077, 0.684], ["H", "2a", 0, 0.4772, 0.8233], ["H", "2a", 0, 0.4906, 0.5517], ["Br", "2b", 0.5, 0.1172, 0.5569], ["Br", "2b", 0.5, 0.311, 0.9386]], "relaxed_in": "r²SCAN+rVV10", "starting_structure": "a measured one from the Crystallography Open Database"}, "values": {"conductivity_W_per_m_K": null}, "ground_state": {"method": "r²SCAN+rVV10", "program": "dft", "energy_above_hull_meV_per_atom": 246, "magnetic_order": "ferromagnetic", "kind_of_order_is_decided_in_this_method": false}, "notes_on_the_results": {"notes": ["The conductivity isn't settled, since the calculation gives its phonons a mean width of 13.7% of their frequencies, which is too wide for the method, whose limit is 8%. That width may be the method's error, since the crystal has stiff bonds, with phonons up to 3219 cm⁻¹, and where such bonds swing, as in a molecular ion, this method can overstate four-phonon scattering. Without four-phonon scattering, whose calculated rates are unsure once they are so high, the mean width would be 2.1%. The fitted force constants give no imaginary phonon.", "Much of the heat would pass by tunnelling between modes, which this method overestimates in a crystal of weakly bound layers, chains or molecules. The solution itself came to 1.03 W/(m K), as a mean over directions. That and the figures below may be far off, and count as no values. In our tests, crystals that were too anharmonic mostly came out at 0.4 to 0.9 times their measured conductivities, but CuI at 4 times. The force constants were fitted to the forces in 70 randomly displaced supercells, with Born charges found by perturbation theory with PBEsol+U, on the crystal as relaxed in that, with a U of 6.2 eV on Ni.", "By direction, the solution came to 0.71 W/(m K) along a, 0.96 along b and 1.43 along c. Across weak bonds the value is the least sure: in three layered crystals, other random supercells moved it by 11 to 24%, and the ratio of the best direction to the worst by up to 37%.", "The heat capacity is 1.49 MJ/(m³ K). In displacements as large as classical thermal motion's, the cubic forces are 13% of the harmonic ones. The strongest bonds set that figure, which says little of a loosely held atom. Over all the modes, most of which carry little heat, the phonons' widths are on average 13.7% of their frequencies, and would be 2.1% without four-phonon scattering. Four-phonon collisions make 46% of the scattering of those that carry the heat.", "Half of the heat is carried by phonons below 52 cm⁻¹, and nine tenths below 219, in a spectrum that reaches 3219 and whose widest gap runs from 2328 to 3182. Half is carried by free paths of over 3.1 nm, in modes that hold 3.2% of the heat capacity. Half is carried by phonons that are faster than 1.9 km/s, and half by those that live longer than 1.5 ps. These medians follow whichever modes still carry the heat, so more scattering can raise them. Those figures are of the mean over directions. In the worst one, half of the heat is carried by modes that hold 1.2% of the heat capacity, and the carriers' velocities have a median component that way of 1.9 km/s, and their lifetimes a median of 2.1 ps. In the best, those are 2.5%, 1.9 km/s and 1.1 ps.", "By frequency, 49% of the heat is carried below 50 cm⁻¹, and from there, in steps of 25 cm⁻¹, the shares are 14, 8, 3, 2, 3, 3, 10 and 3%, with 5% above 250. By branch, counted from the lowest at each wavevector, the first 6 carry 10, 8, 15, 12, 11 and 6%, and the other 84 together 38%.", "These are the 8 modes with the largest shares of the heat on this mesh of 165 wavevectors, each with its number of equivalent wavevectors, its frequency, speed and lifetime, and their joint share: branch 3 at q = (1/11, 0, 0), ×2, 32 cm⁻¹, 3.5 km/s, 6.5 ps, 4.7%; branch 4 at q = (1/11, 0, 1/3), ×4, 33 cm⁻¹, 3.3 km/s, 4.5 ps, 3.5%; branch 5 at q = (1/11, 0, 1/3), ×4, 39 cm⁻¹, 3.2 km/s, 2.8 ps, 2.7%; branch 6 at q = (2/11, 2/5, 1/3), ×8, 64 cm⁻¹, 2.4 km/s, 2.7 ps, 2.2%; branch 3 at q = (1/11, 1/5, 1/3), ×8, 31 cm⁻¹, 2.4 km/s, 2.0 ps, 2.2%; branch 5 at q = (1/11, 1/5, 0), ×4, 38 cm⁻¹, 3.0 km/s, 2.7 ps, 1.8%; branch 4 at q = (1/11, 1/5, 1/3), ×8, 35 cm⁻¹, 3.1 km/s, 1.2 ps, 1.6%; branch 5 at q = (0, 0, 1/3), ×2, 37 cm⁻¹, 3.3 km/s, 2.9 ps, 1.6%. The modes nearest Γ also stand for the longer waves that the mesh misses, so their shares, and those of the lowest frequencies, depend on the mesh. The four-phonon rates are sampled at random, so the lifetime and share of a mode that is scattered mostly that way can be far off.", "It would be 76% higher without four-phonon scattering, 1% higher with one isotope of each element, and 1% lower by relaxation times, which treat every collision as resisting the flow. Tunnelling between modes gives 62% of it, or 0.64 W/(m K), which is left out of the shares of the heat above. Our own correction for the longest sound waves, which phono3py's mesh samples poorly, gives 3% of the conductivity. In grains of 100 nm, whose walls scatter every phonon, it is 1.01 W/(m K), or 98% as much. That includes 0.64 W/(m K) of tunnelling, which was calculated again with the walls' scattering added to the modes' widths. Of the heat in those grains, tunnelling aside, half is carried below 54 cm⁻¹ and nine tenths below 223, and the lowest three branches carry 31%. With tunnelling, the conductivity within such a grain is 0.67 W/(m K) along a, 0.95 along b and 1.41 along c. Tunnelling isn't calculated again for the mean values without four-phonon scattering and with one isotope of each element, but is held at 0.64 W/(m K).", "By the fitted force constants, the lowest optical mode at Γ is 14 cm⁻¹, moving the atoms mostly along a, with 59% of its kinetic energy on Br (31% on Br2 and 27% on Br1) and 25% on Ni; and the lowest mode of the waves that double the cell, at q = (0, 1/2, 0), is 6 cm⁻¹, with 59% of its kinetic energy on Br (43% on Br2 and 17% on Br1), 16% on Ni and 15% on C. Under 40 cm⁻¹ the fit can be off by tens of cm⁻¹, and can hide a weak instability. A mode can be low because its atoms are heavy, so these shares needn't show which atom is held most loosely.", "At 300 K its phonons are strongly damped. Heat then also shifts their frequencies, which is left out, and can change the value by a third or more. The widths and the four-phonon share may be too high, and the conductivity too low, since the crystal has stiff bonds, with phonons up to 3219 cm⁻¹, and where such bonds swing, as in a molecular ion, this method can overstate four-phonon scattering. Hydrogen's zero-point motion is large, and its effect on the force constants is left out. In our test, r²SCAN gave LiH 1.5 times its measured conductivity, and NaH 3 times a pressed pellet's.", "In its harmonic spectrum, by frozen waves, a mode at Γ or on the zone's boundary is too soft, beside the calculation's noise, to be sure of its frequency or that it's real.", "The remaining notes are on the crystal's structure and ground state.", "The magnetic order is undecided, since the lowest states are too close to rank with confidence."]}, "run_times": {"this_property": ["Drawing of randomly displaced supercells: 4 s on 4 vCPUs (AMD EPYC).", "r²SCAN+rVV10 single point, 74 runs (spin-polarised): from 16 s (90 atoms, 4 k-points) to 97 s (150 atoms, 12 k-points) on 16 vCPUs (AMD EPYC), summing to 40 min.", "PBEsol+U single point (30 atoms, 24 k-points, spin-polarised): 26 s on 4 vCPUs (AMD EPYC).", "PBEsol+U relaxation, 2 runs (30 atoms, spin-polarised): 28 s (100 k-points, 2 steps) and 29 s (24 k-points, 9 steps) on 16 vCPUs (AMD EPYC).", "PBEsol+U single point with band energies, 3 runs (30 atoms, 100 k-points, spin-polarised): from 25 s (bands at 10 k-points) to 38 s (bands at 59 k-points) on 16 vCPUs (AMD EPYC), summing to 96 s.", "PBEsol+U DFPT permittivity and Born charges with their ground state (30 atoms, 36 k-points, further k-points of its own for the field's response, spin-polarised): 75 s on 16 vCPUs (AMD EPYC).", "phono3py and FourPhonon, phonon Boltzmann transport with three-phonon scattering and randomly sampled four-phonon processes, after a fit of force constants to given forces (30 atoms, 165 three-phonon q-points): 7.2 min on 16 vCPUs (AMD EPYC).", "Together these used 14 vCPU-hours."]}}